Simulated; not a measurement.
{"formula": "ZrNiH3", "space_group": "Cmcm", "property": "Seebeck coefficient against doping and temperature", "of": {"carriers": "electrons"}, "method": {"name": "Boltzmann equation at a constant relaxation time, on r²SCAN's bands with spin–orbit coupling", "program": "The DFT code and BoltzTraP2 26.3.1", "known_error": "In our tests on six undoped semimetals at 300 K, it had the wrong sign in four, and missed the measured coefficients by 9 to 177 μV/K. In later tests with the DFT code on ScAs and WSi₂, whose bands overlap by over 1 eV, it had the right signs, and missed their small coefficients by up to 7 μV/K. Our only test on a doped crystal whose bands overlap by over 0.1 eV in r²SCAN was Cu₃SbSe₄, which is really a semiconductor, and there it missed measured coefficients by up to 340 μV/K."}, "notes": ["Each mass is that of one parabolic band with as many electrons and the same conductivity or Seebeck coefficient. Those are of the electrons alone, and count the undoped crystal's own among them.", "The values without an axis are for grains of all orientations side by side.", "While one sign of carrier conducts, the coefficient depends on how the relaxation time changes with energy, and not on its length. The second set of values has scattering in proportion to the density of states, which in doped crystals missed measurements by more, nearly always falling short, and sometimes had the wrong sign. Among undoped semimetals it had the measured sign in CoSi, NbP, NbAs, TaAs and ScAs, but on r²SCAN's bands not in Fe₂VAl.", "Doping only moves the Fermi level in the static crystal's bands, which is crude at 10²¹ per cm³. Phonon drag and polarons are left out, and whether the crystal can be so doped or so heated isn't calculated."], "caution": "Some of these results are doubtful; see the notes after them.", "structure": {"cell": {"a": 3.503, "b": 10.458, "c": 4.3}, "sites": [["Zr", "4c", 0, 0.1386, 0.25], ["Ni", "4c", 0, 0.4306, 0.25], ["H", "4c", 0, 0.9308, 0.25], ["H", "8f", 0, 0.3133, 0.501]], "relaxed_in": "r²SCAN", "starting_structure": "a calculated one from the Materials Project"}, "values": {"net_doping_per_cm3": [1e+18, 1e+19, 1e+20, 1e+21], "seebeck_coefficient_microvolt_per_K": {"300 K": [1, 1, 1, 1], "600 K": [2, 2, 2, 2], "900 K": [4, 4, 4, 4]}, "seebeck_coefficient_with_scattering_by_density_of_states_microvolt_per_K": {"300 K": [-7, -7, -7, -5], "600 K": [-13, -13, -13, -11], "900 K": [-19, -19, -19, -18]}, "seebeck_coefficient_by_axis_microvolt_per_K": {"a": {"300 K": [8, 8, 8, 8], "600 K": [16, 16, 16, 16], "900 K": [23, 23, 23, 24]}, "b": {"300 K": [-9, -9, -9, -8], "600 K": [-17, -17, -17, -16], "900 K": [-23, -23, -23, -22]}, "c": {"300 K": [0, 0, 0, 0], "600 K": [1, 1, 1, 1], "900 K": [2, 2, 2, 2]}}, "conductivity_over_relaxation_time_1e18_per_ohm_m_s": {"300 K": [320, 320, 320, 320], "600 K": [320, 320, 320, 320], "900 K": [320, 320, 320, 320]}, "conductivity_over_relaxation_time_by_axis_1e18_per_ohm_m_s": {"a": {"300 K": [390, 390, 390, 380], "600 K": [390, 390, 390, 370], "900 K": [390, 390, 380, 370]}, "b": {"300 K": [240, 240, 250, 250], "600 K": [250, 250, 250, 250], "900 K": [250, 250, 250, 250]}, "c": {"300 K": [330, 330, 330, 330], "600 K": [330, 330, 330, 330], "900 K": [330, 330, 330, 330]}}, "undoped_seebeck_coefficient_microvolt_per_K": {"300 K": 1, "600 K": 2, "900 K": 4}, "undoped_seebeck_coefficient_with_scattering_by_density_of_states_microvolt_per_K": {"300 K": -7, "600 K": -13, "900 K": -19}, "undoped_seebeck_coefficient_by_axis_microvolt_per_K": {"a": {"300 K": 8, "600 K": 16, "900 K": 23}, "b": {"300 K": -9, "600 K": -17, "900 K": -23}, "c": {"300 K": 0, "600 K": 1, "900 K": 2}}, "undoped_conductivity_over_relaxation_time_1e18_per_ohm_m_s": {"300 K": 320, "600 K": 320, "900 K": 320}, "undoped_conductivity_over_relaxation_time_by_axis_1e18_per_ohm_m_s": {"a": {"300 K": 390, "600 K": 390, "900 K": 390}, "b": {"300 K": 240, "600 K": 250, "900 K": 250}, "c": {"300 K": 330, "600 K": 330, "900 K": 330}}, "undoped_carriers_of_each_sign_per_cm3": {"300 K": 7.3e+21, "600 K": 7.4e+21, "900 K": 7.5e+21}, "fermi_level_above_the_conduction_band_bottom_eV": {"300 K": [0.93, 0.93, 0.94, 0.96], "600 K": [0.94, 0.94, 0.94, 0.97], "900 K": [0.94, 0.94, 0.95, 0.97]}, "conductivity_mass_in_electron_masses": {"300 K": [1.2, 1.2, 1.2, 1.2], "600 K": [1.2, 1.2, 1.2, 1.2], "900 K": [1.2, 1.2, 1.2, 1.2]}, "seebeck_mass_in_electron_masses": {"300 K": [1.2, 1.2, 1.2, 1.2], "600 K": [1.2, 1.2, 1.2, 1.2], "900 K": [1.1, 1.1, 1.1, 1.1]}, "overlap_of_these_bands_eV": 1.85}, "ground_state": {"method": "r²SCAN", "program": "dft", "energy_above_hull_meV_per_atom": 0, "magnetic_order": "none"}, "notes_on_the_results": {"notes": ["The undoped crystal's own electrons and holes change the coefficient by 10 μV/K or more up to 10²¹ per cm³ at 300 K, up to 10²¹ at 600 K and up to 10²¹ at 900 K, and the second set's often at heavier doping and lower temperature too. Those values, of which some even have their sign reversed, hang on the overlap, and on giving electrons and holes the same relaxation time. r²SCAN can close a real gap.", "The bands have an overlap of 1.85 eV, against an overlap of 1.82 eV without spin–orbit coupling. A narrow gap or an overlap can change much with the method, and these results with it.", "Within 0.3 eV of their bottom, the conduction bands have minima at a point near k = (0.39, 0.04, 0.5) (2 valleys). Here k is in the reciprocal axes of the conventional cell. Valleys with a barrier of under 15 meV between them count as one.", "BoltzTraP2 interpolated the bands from 671 k-points that symmetry leaves distinct, and misses further points in and around the overlap by about 9 meV.", "If the real crystal has a gap, even HSE06 may leave it too narrow or closed, since the structure was relaxed without one, which can move the bonds that set it.", "The undoped values hang on the overlap, and the coefficient above all on the assumption that electrons and holes have the same relaxation time. At 300, 600 and 900 K the two sets disagree even in its sign, so the bands alone don't settle it.", "No doping that was calculated gives the coefficient the carriers' own sign, so they have no power factor."]}, "run_times": {"this_property": ["r²SCAN+SOC single point with band energies, 4 runs (10 atoms, 648 k-points): from 11 s (bands at 47 k-points) to 19 s (bands at 297 k-points) on 16 vCPUs (AMD EPYC), summing to 63 s.", "BoltzTraP2, band interpolation and Boltzmann transport (10 atoms, 12 bands, 671 irreducible k-points): 43 s on 4 vCPUs (AMD EPYC).", "BoltzTraP2, band interpolation and search for valleys (10 atoms, 12 bands, 671 irreducible k-points): 28 s on 4 vCPUs (AMD EPYC).", "Together these used 22 vCPU-minutes."]}}